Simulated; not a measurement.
{"formula": "NaSmSe2", "space_group": "R-3m", "property": "point defect", "of": {"defect": "interstitial Sm"}, "method": {"name": "r²SCAN+rVV10 supercell at one k-point, searched from several starting structures in PBEsol, corrected for its size, and set against HSE06's band edges, with the 4f electrons of Sm held in the core, as many as Sm³⁺ has", "program": "VASP 6.6.1, with our DFT code for the band edges and the permittivity, and pydefect 0.10.1 for the correction", "known_error": "This sort of defect wasn't checked systematically, but donors' levels deeper than 0.1 eV were 0.4 eV from measured ones on average, and anion vacancies' 0.6 eV; any level at which the 4f shell of Sm gains or loses an electron is missing, and so is any charge that needs one; formation energies were 0.5 eV off for Schottky and Frenkel pairs, nearly all in halides, and a like calculation of neutral oxygen vacancies was 0.8 eV off."}, "notes": ["Charges from +3 to +1 were calculated, in a supercell of 48 atoms whose images lie 11.1 Å apart. There, at one mean-value k-point, away from Γ, VASP relaxed 17 defect structures with PBEsol, and then, with r²SCAN+rVV10, the best at each charge that the defect held. A relaxation stops, often at its first step in the second functional, once it is predicted to gain under 4 meV more in the first or 8 meV in the second, and that gain is counted. One that runs out of steps may have up to 50 meV left. The size correction (after Kumagai and Oba) uses a static permittivity of 9.2 to 16.2 by axis.", "The remaining notes are on the crystal's structure and ground state.", "Sm is calculated as trivalent, with its 4f electrons held in the core, so their moment and levels are left out. Its PAW file is pslibrary's, regenerated with an added f projector that was set by agreement with VASP.", "Sm's empty 4f level may really lie below the conduction band, and narrow the gap.", "The gap in r²SCAN+rVV10 is usually too narrow, unless a real 4f level lies inside it."], "caution": "Some of these results are doubtful; see the notes after them.", "structure": {"cell": {"a": 4.191, "c": 20.617}, "sites": [["Na", "3a", 0, 0, 0], ["Sm", "3b", 0, 0, 0.5], ["Se", "6c", 0, 0, 0.2458]], "relaxed_in": "r²SCAN+rVV10", "starting_structure": "a calculated one from the Materials Project"}, "values": {"host_band_gap_eV": 2.54, "stable_charges": [3, 2, 1], "further_charges_may_be_stable": true, "transition_levels": [{"charges": "+3/+2", "above_valence_band_eV": 1.97, "below_conduction_band_eV": 0.57}, {"charges": "+2/+1", "above_valence_band_eV": null, "below_conduction_band_eV": null}], "formation_energy_with_fermi_level_at_valence_band_top_eV": {"+3": -4.1, "+2": -2.13, "+1": null}, "formation_energy_with_fermi_level_in_mid_gap_eV": -0.29, "growth_for_these_energies": {"favours_the_defect": "most", "chemical_potentials_from_elements_at_0_K_eV": {"Sm": -0.87}, "in_equilibrium_with": ["solid Na₂Se from the Materials Project", "solid NaSm₃Se₄ from Alexandria"]}, "opposite_growth": {"chemical_potentials_from_elements_at_0_K_eV": {"Sm": -5.88}, "in_equilibrium_with": ["solid NaSe₃ (structure by analogy)", "solid Na₂Se₃ (structure by analogy)"], "adds_to_formation_energy_eV": 5.01}, "unpaired_electrons_outside_4f_shells": {"+3": 0, "+2": 1}}, "ground_state": {"method": "r²SCAN+rVV10", "program": "our DFT code", "energy_above_hull_meV_per_atom": 0, "magnetic_order_without_4f_moments": "none"}, "notes_on_the_results": {"notes": ["Aligned by the mean electrostatic potential, HSE06's valence-band top lies 0.27 eV below r²SCAN+rVV10's, and its conduction-band bottom 0.17 eV above r²SCAN+rVV10's, whose gap is 2.10 eV with the supercell's settings. The 4f electrons of Sm are held in the core, so any band edge, level or trapping that they would bring is left out. Unless it is said below, a deep level stays put while those edges move, so its depth changes by that edge's shift.", "The level (+2/+1) isn't given: a further electron may well be held like the one before it, but this method can't show how deeply. It isn't known whether the defect can turn negative. At a charge of +2 the electron has a wide orbital made of the band's own states, so that electron's energy is counted from the conduction-band bottom, and moves with it from r²SCAN to HSE06.", "At a charge of +3, it has 6 Se at 2.87 to 3.11 Å and 1 Na at 3.12 Å, and one Na atom has moved 2.9 Å away from it. At a charge of +2, with one unpaired electron and 32% of the atoms' spin on two Sm, it has 6 Se at 2.86 to 3.10 Å and 1 Na at 3.13 Å, and one Na atom has moved 3.0 Å away from it.", "The competing phases have Sm only as trivalent, so a real phase with another valence could raise the defect's least cost. From its element at 0 K, whatever else that would form, it costs 0.87 eV less.", "The following capture's numbers are only for information, and aren't settled, since a carrier has a wide orbital, which so small a cell confines. At a charge of +2 the defect can capture a hole from the valence-band top, which frees 1.97 eV. Its luminescence isn't settled, since the defect has no clear centre, which the size correction needs for a change of charge with the atoms held, so these numbers are only for information. The atoms then move, and give 0.14 eV to phonons, so the emission peaks at 1.84 eV. Of that relaxation, 0.10 eV is the correction for the cell's size, mostly for the ions' polarisation beyond it. The motion and its forces are only those within the cell. They relax too little within the cell for the phonons' energy to be told from noise, but by a classical estimate the band is 0.20 eV wide at half its height at 300 K. As it came, that energy is 21 meV, for a Huang–Rhys factor of 6.6, which is only for information. The two states' parabolas cross 6.1 eV up, which is the classical barrier to capture without light. Any error in HSE06's gap passes into these energies. This isn't the light of a transition within Sm's own d or f shells, which wasn't calculated. With so little relaxation the barrier can't be told from noise either. In our tests in GaN, this method's emission peaks were 0.15 to 0.9 eV too low.", "At charges of +3 and +1, nine of the structures began with this Sm exchanged with a nearby Na. Low-lying results were relaxed at neighbouring charges too. The promising ones were relaxed with r²SCAN+rVV10 too, and were to count only where they lay over 0.05 eV below the best other structure. In VASP's runs with r²SCAN+rVV10, those led to a lower structure than the rest of the search did, by 1.53 eV at +3 and 1.56 eV at +2. At +3 and +2 this Sm has taken the place of one Na, and lies 0.16 Å from that site. So the defect is there really Sm on Na's site, with an interstitial Na 3.12 Å away. At +3 that Na has 4 Se at 2.52 to 2.85 Å and 2 Na at 2.84 Å. No barrier between the forms was calculated, so a higher one may persist, with other levels. With a shallow or a trapped carrier, the defect keeps the form that it has at the charge which binds that carrier. The distortions that might trap a carrier at +3 were sought only on the Sm and the atoms nearest it, which needn't include the displaced Na. Once this Sm has the site of one Na, and that atom lies about 4.6 Å away or more, the two are taken as separate defects, and aren't counted here. Those may together cost less.", "Where this defect's charge is +3 or +2, an atom has left its site, or a carrier lies some way off, so the defect has no clear centre. The size correction's point charge is then put at whichever of several places, among the defect's parts, makes the correction largest. One point charge describes so extended a defect only roughly, so those energies and their levels are less sure.", "These further numbers aren't settled. By r²SCAN+rVV10's own states, at +3, +2 and +1, (+2/+1) lies 1.24 eV inside the conduction band. A carrier in a wide orbital is counted from its band edge there, and moves with it from r²SCAN to HSE06. The energy of so spread an electron depends on the cell. At its one k-point, the perfect crystal's lowest empty level lies 0.26 eV above the conduction-band bottom.", "Whether a charge more negative than +1 is stable isn't known, since that turns on an energy that this method can't give.", "These numbers aren't settled, and are only for information. With the Fermi level at the valence-band top, the formation energy came out at 0.27 eV or less at a charge of +1 and 2.77 eV or less at 0. A bound isn't a run's energy, but that of the next charge with a weakly bound carrier added.", "With the Fermi level less than 1.37 eV above the valence-band top its energy is below zero, so it would form until it had pushed the Fermi level back.", "The size correction reaches 1.9 eV, so the energy at a charge of +3 is less sure. Each charge's spin was chosen at a k-point that splits degenerate levels, and in PBEsol unless another came close there, so a higher one may be the true one. Only its likeliest places were calculated, so a lower one may have been missed. Only the nearest neighbours are listed, so longer bonds may be left out. HSE06 often makes so wide a gap too narrow, by a few tenths of an eV or, in the widest, by over 2 eV, so levels may lie further from one edge or both than is given, and one just inside the true gap may be missed. The edges' error also passes into the formation energies of charged states, and of those with a shallow or localised carrier.", "Not all of r²SCAN+rVV10's own states have the same form of the defect, so a level that is quoted between two of those can include the energy of a change of form.", "The remaining notes are on the crystal's structure and ground state.", "An estimate puts this formula's other structure higher. It rests on a stored DFT result in VASP's r²SCAN+rVV10, shifted by a fit to the scale of our DFT code's r²SCAN+rVV10. Only the shift depends on a structure that a learned potential relaxed."]}, "run_times": {"this_property": ["Our DFT code, r²SCAN single point, 2 runs (4 atoms): 6 s (108 k-points) and 8 s (392 k-points) on 4 vCPUs (AMD EPYC).", "Our DFT code, r²SCAN single point with band energies, 3 runs (4 atoms): from 5 s (196 k-points, bands at 4 k-points) to 9 s (108 k-points, bands at 68 k-points) on 4 vCPUs (AMD EPYC), summing to 20 s.", "Our DFT code, HSE06 single point with band energies (4 atoms, 108 k-points, bands at 1 k-point): 18 s on 16 vCPUs (AMD EPYC).", "Our DFT code, r²SCAN DFPT Γ-point phonons, permittivity and Born charges with their ground state (4 atoms, 196 k-points, 256-point k-mesh for the field's response in a reduced basis, 1,944-point k-mesh for the sum of the electric susceptibility): 4.8 min on 4 vCPUs (AMD EPYC).", "pydefect, finite-size charge corrections, 24 runs: 2 to 5 s each on 4 vCPUs, summing to 60 s.", "Its runs, timed or not, include those on the perfect crystal, and any on an element, but not those behind its hull of competing phases."]}}